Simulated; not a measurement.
{"formula": "AuTiF6", "space_group": "C2/m", "property": "a calculation that gave no result", "of": {"calculation": "magnetocrystalline anisotropy", "settings": {"functional": "r2SCAN", "self-consistent": false}}, "method": {"name": "magnetocrystalline anisotropy, for the crystal as relaxed in r²SCAN+U+rVV10 (U = 1.4 eV on Ti)", "program": "dft"}, "notes": ["The remaining notes are on the crystal's structure and ground state.", "With spin–orbit coupling a gap in r²SCAN+U+rVV10 is usually too narrow, so it needn't be nearer the real one than the gap without.", "r²SCAN+U+rVV10 can choose the wrong magnetic order, or give one to a crystal that really has none."], "caution": "The crystal's structure or ground state is in some doubt; see the notes after the results.", "structure": {"cell": {"a": 8.039, "b": 5.709, "c": 5.096, "beta": 112.02}, "sites": [["Au", "2a", 0, 0, 0], ["Ti", "2d", 0, 0.5, 0.5], ["F", "4i", 0.279, 0, 0.5198], ["F", "8j", 0.0809, 0.2662, 0.7878]], "relaxed_in": "r²SCAN+U+rVV10 (U = 1.4 eV on Ti)", "starting_structure": "a calculated one from the Alexandria database"}, "ground_state": {"method": "r²SCAN+U+rVV10", "program": "dft", "energy_above_hull_meV_per_atom": 54, "magnetic_order": "antiferromagnetic"}, "notes_on_the_results": {"notes": ["The anisotropy is not settled, since second variation couldn't be solved, and self-consistent runs alone aren't made for an order of so low a symmetry. The finest k-mesh has 48 points, with a smearing of 0.05 eV.", "The remaining notes are on the crystal's structure and ground state.", "The crystal has moments on Au, which has no U, and in our tests on such compounds the gap in r²SCAN+U+rVV10 was typically a third of HSE06's."]}, "run_times": {"this_calculation": ["r²SCAN single point with force-theorem magnetic anisotropy, stopped by an error (16 atoms, 48 k-points, spin-polarised): 11 s on 16 vCPUs (AMD EPYC).", "r²SCAN single point (16 atoms, 48 k-points, spin-polarised): 19 s on 4 vCPUs (Intel Xeon).", "pymatgen, Ewald sums of magnetic dipoles: 1 s on 4 vCPUs (AMD EPYC).", "Together these used 4.3 vCPU-minutes."]}}